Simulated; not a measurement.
{"formula": "CaTi3O7", "space_group": "Pnma", "property": "lattice thermal conductivity", "of": {"temperature_K": 600}, "method": {"name": "the phonons' Boltzmann equation with three-phonon, four-phonon and isotope scattering, and wave-like tunnelling between branches, on forces from r²SCAN", "program": "The DFT code, phono3py 4.13 and FourPhonon 1.3, with our own scripts for the force constants", "known_error": "Our test against measurement left out runs that failed such a check."}, "notes": ["The crystal is taken as perfectly ordered, and any mixing of its elements on one kind of site, as in a solid solution, would usually lower the conductivity, and greatly if their masses differ widely.", "An element's sites are numbered in the order in which the structure lists them.", "Wavevectors q are in the reciprocal axes of the conventional cell.", "The remaining notes are on the crystal's structure and ground state.", "In a wide-gap oxide of Ti, V, Nb, Ta, Mo or W, the gap in r²SCAN is typically 0 to 15% below the measured edge of absorption, by our tests."], "caution": "Some of these results are doubtful; see the notes after them.", "values": {"conductivity_W_per_m_K": null}, "structure": {"cell": {"a": 10.282, "b": 10.553, "c": 5.375}, "sites": [["Ca", "4c", 0.0783, 0.25, 0.1924], ["Ti", "4c", 0.2939, 0.25, 0.7075], ["Ti", "8d", 0.1859, 0.5211, 0.7163], ["O", "4c", 0.4564, 0.25, 0.6892], ["O", "8d", 0.0314, 0.5667, 0.7351], ["O", "8d", 0.227, 0.1209, 0.4741], ["O", "8d", 0.2326, 0.1206, 0.9516]], "relaxed_in": "r²SCAN", "starting_structure": "a calculated one from the Materials Project"}, "ground_state": {"method": "r²SCAN", "program": "dft", "energy_above_hull_meV_per_atom": 92, "magnetic_order": "none"}, "notes_on_the_results": {"notes": ["The conductivity isn't settled, since the mesh of phonons is too coarse for it.", "The solution itself came to 2.38 W/(m K), as a mean over directions. That and the figures below may be far off, and count as no values. The force constants were fitted to the forces in 36 randomly displaced supercells, with Born charges found by perturbation theory with r²SCAN.", "By direction, the solution came to 1.29 W/(m K) along a, 2.83 along b and 3.02 along c.", "The heat capacity is 2.85 MJ/(m³ K). In displacements as large as classical thermal motion's, the cubic forces are 22% of the harmonic ones. The strongest bonds set that figure, which says little of a loosely held atom. Over all the modes, most of which carry little heat, the phonons' widths are on average 4.0% of their frequencies. Four-phonon collisions make 19% of the scattering of those that carry the heat.", "Half of the heat is carried by phonons below 89 cm⁻¹, and nine tenths below 541, in a spectrum that reaches 1037 and whose widest gap runs from 742 to 894. Half is carried by free paths of over 5.6 nm, in modes that hold 1.5% of the heat capacity. Half is carried by phonons that are faster than 2.8 km/s, and half by those that live longer than 2.1 ps. These medians follow whichever modes still carry the heat, so more scattering can raise them. Those figures are of the mean over directions. In the worst one, half of the heat is carried by modes that hold 0.57% of the heat capacity, and the carriers' velocities have a median component that way of 2.1 km/s, and their lifetimes a median of 2.4 ps. In the best, those are 1.6%, 2.2 km/s and 1.8 ps.", "By frequency, in steps of 100 cm⁻¹ from zero, the shares of the heat are 59, 13, 5, 6, 6, 3 and 4%, with 4% above 700. By branch, counted from the lowest at each wavevector, the first 6 carry 16, 18, 10, 3, 3 and 3%, and the other 126 together 47%.", "These are the 8 modes with the largest shares of the heat on this mesh of 63 wavevectors, each with its number of equivalent wavevectors, its frequency, speed and lifetime, and their joint share: branch 2 at q = (0, 1/3, 0), ×2, 39 cm⁻¹, 3.6 km/s, 11 ps, 4.4%; branch 3 at q = (0, 0, 1/7), ×2, 62 cm⁻¹, 6.0 km/s, 5.5 ps, 4.2%; branch 2 at q = (0, 0, 1/7), ×2, 32 cm⁻¹, 3.4 km/s, 16 ps, 4.0%; branch 1 at q = (0, 1/3, 0), ×2, 35 cm⁻¹, 3.3 km/s, 7.9 ps, 2.6%; branch 2 at q = (1/3, 0, 1/7), ×4, 47 cm⁻¹, 3.3 km/s, 5.1 ps, 2.5%; branch 1 at q = (1/3, 1/3, 1/7), ×8, 47 cm⁻¹, 2.7 km/s, 4.2 ps, 2.5%; branch 8 at q = (1/3, 1/3, 1/7), ×8, 100 cm⁻¹, 3.9 km/s, 1.9 ps, 2.4%; branch 1 at q = (1/3, 1/3, 0), ×4, 39 cm⁻¹, 2.8 km/s, 5.4 ps, 2.1%. The modes nearest Γ also stand for the longer waves that the mesh misses, so their shares, and those of the lowest frequencies, depend on the mesh. The four-phonon rates are sampled at random, so the lifetime and share of a mode that is scattered mostly that way can be far off.", "It would be 21% higher without four-phonon scattering, 2% higher with one isotope of each element, and the same by relaxation times, which treat every collision as resisting the flow. Tunnelling between modes gives 32% of it, or 0.77 W/(m K), which is left out of the shares of the heat above. Our own correction for the longest sound waves, which phono3py's mesh samples poorly, gives 11% of the conductivity. In grains of 100 nm, whose walls scatter every phonon, it is 2.20 W/(m K), or 92% as much. That includes 0.77 W/(m K) of tunnelling, which was calculated again with the walls' scattering added to the modes' widths. Of the heat in those grains, tunnelling aside, half is carried below 93 cm⁻¹ and nine tenths below 564, and the lowest three branches carry 39%. With tunnelling, the conductivity within such a grain is 1.21 W/(m K) along a, 2.61 along b and 2.79 along c. Tunnelling isn't calculated again for the mean values without four-phonon scattering and with one isotope of each element, but is held at 0.77 W/(m K).", "By the fitted force constants, the lowest optical mode at Γ is 68 cm⁻¹, moving the atoms mostly along c, with 58% of its kinetic energy on Ti (39% on Ti2 and 19% on Ti1) and 34% on O (14% on O4 and 13% on O3); and the lowest mode of the waves that double the cell, at q = (1/2, 0, 0), is 38 cm⁻¹, with 50% of its kinetic energy on Ti (33% on Ti2 and 18% on Ti1), 39% on O (12% on O2 and 11% on O3) and 10% on Ca. Under 40 cm⁻¹ the fit can be off by tens of cm⁻¹, and can hide a weak instability. A mode can be low because its atoms are heavy, so these shares needn't show which atom is held most loosely.", "At 600 K its phonons are strongly damped. Heat then also shifts their frequencies, which is left out, and can change the value by a third or more.", "A separate calculation of its harmonic spectrum, by frozen waves, found no imaginary mode at its own wavevectors."]}, "run_times": {"this_property": ["Drawing of randomly displaced supercells: 3 s on 4 vCPUs (Intel Xeon).", "r²SCAN single point, 19 runs: from 35 s (132 atoms, 3 k-points) to 3.1 min (220 atoms, 2 k-points) on 4 vCPUs, summing to 26 min.", "r²SCAN single point, 20 runs: from 15 s (220 atoms, 1 k-point) to 72 s (220 atoms, 4 k-points) on 16 vCPUs (AMD EPYC), summing to 13 min.", "r²SCAN single point (176 atoms, 4 k-points): 3 s on one H100 GPU.", "r²SCAN DFPT permittivity and Born charges with their ground state (44 atoms, 24 k-points, further k-points of its own for the field's response): 3.0 min on 4 vCPUs (Intel Xeon 6975P-C).", "phono3py and FourPhonon, phonon Boltzmann transport with three-phonon scattering and randomly sampled four-phonon processes, after a fit of force constants to given forces (44 atoms, 63 three-phonon q-points): 8.2 min on 16 vCPUs (AMD EPYC).", "Together these used 7.5 vCPU-hours and 3 s of an H100."]}}